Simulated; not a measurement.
{"formula": "Ba2Ca(HPO4)2(H2PO4)2", "space_group": "P2_1/c", "property": "orbital make-up of the electronic states", "method": {"name": "r²SCAN, with Löwdin's projections of the states", "program": "our DFT code", "known_error": "In our tests on 61 crystals, our DFT code and VASP agreed within 0.05 eV on a centre and 1 point on a share nine times in ten, but another choice of orbitals often changes a share by 10 to 60% of itself, and typically moves a centre by 0.1 eV, or by 0.3 for an early metal's d and 0.7 for a metal's p."}, "notes": ["Our DFT code projects the states on free atoms' orbitals, made orthogonal by Löwdin's method, and our own script averages over energy, so counts and shares are approximate.", "A shell's centre is the mean energy of the middle 80% of its filled states, over all its element's atoms, and its marks are the means around their 10% and 90% points. Its count includes its share of the bonds, so a formally empty shell has one too.", "What a shell has below the lowest energy that is counted, as in the 2s bands of N, O and F, is left out, so its count can be short.", "Energies are from the valence-band top, and states are counted down to −12 eV, or −17 for Ba 5p. A shell may have gaps between its marks, so its centre is a mean and needn't be a level. Weight in a distant band can pull a mark far out, and the centre too.", "The shares of the highest filled and the lowest empty state are means over any states that are degenerate with them. Those within 0.3 eV can differ, since a flatter band nearby can outweigh that state.", "The empty d shells of Ba and Ca are projected on for the shares, and not for the counts.", "The d shells of Ba and Ca are wide enough to take in part of the neighbours' states, so their weight in the filled states can be too high.", "These states are calculated without spin–orbit coupling, which would split Ba 5p.", "The remaining notes are on the crystal's structure and ground state.", "The gap in r²SCAN is typically 20 to 30% too narrow, by our tests."], "caution": "Some of these results are doubtful; see the notes after them.", "values": {"filled_shells": {"Ba 5p": {"electrons_per_atom": 6.0, "centre_eV": -10.06, "lower_mark_eV": -10.2, "upper_mark_eV": -8.9}, "H 1s": {"electrons_per_atom": 0.4, "centre_eV": -7.48, "lower_mark_eV": -8.9, "upper_mark_eV": -3.8}, "P 3p": {"electrons_per_atom": 1.1, "centre_eV": -4.85, "lower_mark_eV": -7.9, "upper_mark_eV": -2.4}, "O 2p": {"electrons_per_atom": 5.1, "centre_eV": -2.59, "lower_mark_eV": -6.8, "upper_mark_eV": -0.4}}, "shares_within_0.3_eV_of_the_valence_band_top_percent": {"O 2p": 97, "Ba 5d": 1, "the rest": 1}, "shares_within_0.3_eV_of_the_conduction_band_bottom_percent": {"H 1s": 8, "Ba 5d": 3, "O 2p": 3, "Ca 3d": 1, "P 3p": 1, "the rest": 84}, "shares_of_the_highest_filled_state_percent": {"O 2p": 97, "Ba 5d": 1, "Ca 3d": 1, "the rest": 1}, "shares_of_the_lowest_empty_state_percent": {"H 1s": 7, "Ba 5d": 3, "O 2p": 2, "Ca 3d": 1, "P 3p": 1, "the rest": 87}}, "structure": {"cell": {"a": 5.496, "b": 10.204, "c": 12.369, "beta": 100.5}, "sites": [["Ba", "4e", 0.1383, 0.1552, 0.3227], ["Ca", "2a", 0, 0, 0], ["H", "4e", 0.2964, 0.5344, 0.0645], ["H", "4e", 0.3847, 0.6737, 0.757], ["H", "4e", 0.4367, 0.1844, 0.063], ["P", "4e", 0.2361, 0.6943, 0.9457], ["P", "4e", 0.414, 0.0071, 0.7984], ["O", "4e", 0.0749, 0.7278, 0.5087], ["O", "4e", 0.1613, 0.6941, 0.822], ["O", "4e", 0.1812, 0.0078, 0.8476], ["O", "4e", 0.2425, 0.5458, 0.9818], ["O", "4e", 0.3614, 0.0562, 0.1279], ["O", "4e", 0.374, 0.5604, 0.1861], ["O", "4e", 0.4732, 0.1578, 0.782], ["O", "4e", 0.4828, 0.2378, 0.5209]], "relaxed_in": "r²SCAN", "starting_structure": "a measured one from the Crystallography Open Database"}, "ground_state": {"method": "r²SCAN", "program": "our DFT code", "energy_above_hull_meV_per_atom": 0, "magnetic_order": "none"}, "notes_on_the_results": {"notes": ["The highest energy at which Ba 5p holds most of the states is −9.92 eV, and the next band begins 0.80 eV above that.", "The rest of the states lies in shells that aren't named, such as most elements' outer s, or in no orbital, as between the atoms. At the conduction-band bottom it is so large that the named shells are a poor description. Most metals' empty p shells aren't projected on, so their neighbours' counts and shares take in part of that weight."]}, "run_times": {"this_property": ["Our DFT code, r²SCAN single point with density of states, 2 runs (58 atoms, 45 k-points, 300-point k-mesh for the density of states): 2.4 to 2.5 min each on 16 vCPUs (AMD EPYC).", "Of these, the runs added for the analysis of the shells (methods run: r²SCAN) used 39 vCPU-minutes.", "Of these, the runs added for the analysis of the band edges (methods run: r²SCAN) used 41 vCPU-minutes.", "A calculation may also rest on runs that weren't added for it."]}}